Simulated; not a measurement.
{"material": "amorphous Hf₂₈La₂₆Si₂₃Ta₂₃ oxide", "family": "amorphous high-κ oxides", "design": {"base": "Hf", "second": "La", "second_percent": 26, "third": "Si", "third_percent": 23, "fourth": "Ta", "fourth_percent": 23, "nitrogen": 0}, "nominal_atomic_percent": {"Hf": 9.38, "La": 8.71, "O": 66.5, "Si": 7.71, "Ta": 7.71}, "method": "One cell of this glass, which learned potentials quenched from the melt and DFT then relaxed. One cell's values scatter about the glass's. Springs kept the hot anions from pairing. So fast a quench leaves more disorder than a real glass has, and the composition may really crystallise or unmix. VASP then calculated the cells in r²SCAN+rVV10 at one k-point, without spin. A cell counts as relaxed if no force is over 0.15 eV/Å. A learned potential proposes how the ions follow a strain or a field, and directions in which it slides are pinned. That can leave one cell's modulus a fifth too high. The moduli are Voigt's averages, an upper bound. Neighbours are counted within 1.32 times the cation's usual distance to its three nearest anions, and their means are over the cations. The mean bond length averages each kind of bond's median. The formation energy is from the elements' crystals and molecules, whose runs had their own cutoff and k-meshes, with no correction. The electrons' responses are plain r²SCAN's. The spectrum is of independent electrons on a finer mesh, with the empty bands raised by HSE06's shift. Tauc's line is fitted where α is 30,000 to 200,000 per cm, and no gap is given where it ends well below the cells' lowest transitions. The index is at 633 nm, from ε∞ in a finite field, with that spectrum's dispersion.", "check_against_measurements": {"summary": "Against measurements on dense films and bulk glasses of oxides and oxynitrides, this method's mean error, and its root-mean-square error in a change, were: density 1% low and 5% (45 cases); Young's modulus 18% low and 21% (29 cases); index 1% high and 3% (34 cases); dielectric constant κ 3% low and 37% (76 cases); Tauc gap 13% low and 23% (31 cases, and 1 with no value). Over amorphous materials of all sorts, they were 1% high and 2% for 50 bond lengths, and 1% high and 13% for 53 coordination numbers. No formation energy or thermal conductivity was compared.", "properties": {"density": {"bar": "met", "least_change_taken_as_resolved": "12%"}, "Young's modulus": {"bar": "missed, with an error in a change of 21% (23% among films), against a bar of 11% and 64% for predicting no change", "least_change_taken_as_resolved": "26%"}, "refractive index": {"bar": "missed, with an error in a change of 4.1% among films, against a bar of 3.5% and 19% for predicting no change", "least_change_taken_as_resolved": "7%"}, "dielectric constant κ": {"bar": "missed, with an error in a change of 37% (45% among films), against a bar of 15% and 90% for predicting no change", "least_change_taken_as_resolved": "57%"}, "Tauc gap": {"bar": "missed, with an error in a change of 23%, against a bar of 9% and 39% for predicting no change", "least_change_taken_as_resolved": "26%"}, "mean bond length": {"bar": "missed, with an error in a change of 2.7% among films, against a bar of 2% and 22% for predicting no change", "least_change_taken_as_resolved": "4%"}, "mean coordination number": {"bar": "missed, with an error in a change of 13% (15% among films), against a bar of 10% and 69% for predicting no change", "least_change_taken_as_resolved": "17%"}}}, "atoms_in_the_cell": {"Hf": 10, "La": 9, "O": 65, "Si": 7, "Ta": 7}, "density_g_per_cm3": 7.069, "youngs_modulus_gpa": 122.293, "mean_coordination": 6.061, "mean_bond_length_angstrom": 2.144, "formation_energy_ev_per_atom": -3.491, "static_dielectric_constant": 17.837, "refractive_index": 2.001, "tauc_gap_ev": 5.191, "bulk_modulus_gpa": 104.052, "shear_modulus_gpa": 46.888, "electronic_dielectric_constant": 3.891, "hse06_gap_between_levels_at_gamma_ev": 5.029, "failures": [], "structure_from_the_learned_potential": {"cubic_cell_side_angstrom": 10.943, "positions_angstrom": {"Hf": [[0.926, 1.825, 6.87], [3.226, 2.184, 9.872], [0.382, 6.018, 3.226], [1.213, 5.66, 6.934], [5.978, 9.169, 4.183], [3.543, 0.769, 4.639], [2.762, 7.497, 1.49], [8.203, 7.422, 2.436], [9.532, 7.284, 5.905], [9.209, 3.979, 6.239]], "La": [[10.582, 3.094, 9.914], [10.807, 9.94, 3.939], [2.126, 8.879, 8.402], [5.957, 6.493, 6.915], [8.058, 10.559, 0.622], [8.869, 6.361, 9.172], [7.172, 1.731, 4.111], [5.3, 5.676, 10.624], [6.859, 2.907, 8.375]], "O": [[4.565, 1.572, 8.44], [7.373, 9.215, 2.574], [6.731, 7.046, 3.85], [9.969, 1.614, 7.919], [10.65, 6.962, 7.541], [0.523, 7.117, 1.382], [5.014, 10.819, 3.69], [2.639, 4.964, 5.754], [10.369, 9.623, 1.495], [8.261, 5.71, 5.994], [7.046, 6.072, 1.388], [9.295, 4.882, 10.889], [8.909, 10.167, 8.45], [4.395, 9.885, 8.777], [2.951, 2.321, 3.314], [2.387, 0.357, 10.401], [2.011, 7.902, 6.217], [6.818, 1.358, 1.796], [0.693, 3.865, 2.912], [0.307, 3.728, 6.656], [6.789, 5.346, 8.856], [0.915, 4.968, 9.069], [4.628, 6.913, 2.008], [10.478, 0.436, 10.221], [4.162, 8.218, 4.506], [6.275, 9.471, 10.724], [2.297, 5.622, 2.571], [1.654, 7.764, 3.623], [2.757, 2.23, 6.093], [0.77, 1.022, 1.958], [5.041, 2.261, 4.97], [7.216, 1.417, 10.223], [4.032, 10.823, 6.439], [0.541, 8.822, 10.308], [9.75, 7.713, 3.792], [3.556, 4.232, 9.483], [9.335, 0.709, 3.17], [6.521, 0.115, 7.605], [5.019, 5.09, 4.703], [9.4, 5.574, 2.542], [5.473, 7.538, 9.082], [7.019, 4.128, 3.001], [8.063, 7.836, 7.385], [2.09, 9.475, 1.604], [10.936, 5.865, 5.217], [9.501, 9.337, 5.905], [6.164, 8.733, 6.192], [7.68, 2.756, 6.288], [0.647, 10.679, 7.764], [7.406, 10.503, 5.08], [1.58, 2.296, 8.688], [2.668, 6.081, 0.004], [6.83, 3.684, 0.321], [9.367, 3.191, 4.312], [9.479, 2.79, 1.532], [9.093, 4.119, 8.281], [2.678, 6.469, 8.296], [4.753, 2.119, 0.222], [5.036, 4.152, 7.221], [4.456, 4.336, 1.985], [0.438, 1.332, 4.824], [2.034, 3.119, 0.48], [3.718, 8.417, 10.764], [2.222, 10.069, 4.622], [9.064, 7.78, 0.426]], "Si": [[4.901, 0.14, 7.755], [10.612, 8.247, 0.617], [10.221, 0.144, 8.599], [2.598, 8.448, 4.791], [6.328, 2.112, 0.47], [5.046, 8.86, 9.936], [2.412, 5.4, 9.522]], "Ta": [[4.056, 3.705, 5.776], [10.55, 2.169, 3.282], [2.605, 3.726, 2.151], [5.668, 5.541, 2.999], [1.085, 10.696, 0.631], [7.762, 9.717, 6.817], [8.385, 4.305, 1.493]]}}, "structure_relaxed_by_dft": {"cubic_cell_side_angstrom": 10.917, "positions_angstrom": {"Hf": [[0.914, 1.806, 6.855], [3.213, 2.177, 9.849], [0.379, 5.998, 3.23], [1.2, 5.641, 6.927], [5.965, 9.148, 4.157], [3.531, 0.764, 4.621], [2.765, 7.481, 1.5], [8.191, 7.395, 2.432], [9.501, 7.274, 5.894], [9.19, 3.982, 6.201]], "La": [[10.554, 3.088, 9.893], [10.77, 9.908, 3.941], [2.133, 8.863, 8.393], [5.919, 6.47, 6.88], [8.064, 10.547, 0.635], [8.82, 6.348, 9.132], [7.159, 1.721, 4.108], [5.275, 5.691, 10.604], [6.842, 2.907, 8.349]], "O": [[4.549, 1.587, 8.416], [7.378, 9.195, 2.568], [6.723, 7.03, 3.85], [9.932, 1.617, 7.924], [10.622, 6.954, 7.53], [0.527, 7.084, 1.384], [4.997, 10.788, 3.66], [2.604, 4.943, 5.731], [10.368, 9.594, 1.497], [8.214, 5.702, 5.993], [7.031, 6.046, 1.389], [9.254, 4.874, 10.854], [8.882, 10.125, 8.451], [4.393, 9.874, 8.76], [2.955, 2.371, 3.349], [2.397, 0.336, 10.348], [2.004, 7.878, 6.209], [6.82, 1.369, 1.797], [0.691, 3.864, 2.9], [0.299, 3.704, 6.641], [6.748, 5.314, 8.828], [0.922, 4.95, 9.045], [4.635, 6.917, 1.993], [10.467, 0.423, 10.213], [4.145, 8.185, 4.472], [6.269, 9.462, 10.714], [2.306, 5.623, 2.589], [1.622, 7.75, 3.623], [2.737, 2.205, 6.083], [0.8, 1.036, 1.952], [5.036, 2.234, 4.972], [7.194, 1.412, 10.19], [4.026, 10.795, 6.415], [0.565, 8.792, 10.286], [9.728, 7.685, 3.792], [3.566, 4.219, 9.471], [9.316, 0.693, 3.135], [6.51, 0.136, 7.581], [4.985, 5.089, 4.692], [9.374, 5.557, 2.538], [5.494, 7.538, 9.049], [6.999, 4.115, 3.007], [8.032, 7.822, 7.352], [2.117, 9.457, 1.617], [10.876, 5.826, 5.218], [9.492, 9.326, 5.904], [6.122, 8.727, 6.175], [7.679, 2.742, 6.264], [0.64, 10.651, 7.747], [7.394, 10.464, 5.056], [1.582, 2.294, 8.662], [2.662, 6.051, 0.027], [6.8, 3.676, 0.319], [9.338, 3.19, 4.276], [9.481, 2.777, 1.506], [9.076, 4.129, 8.246], [2.689, 6.452, 8.279], [4.722, 2.086, 0.246], [5.0, 4.133, 7.193], [4.452, 4.339, 1.953], [0.428, 1.321, 4.809], [2.012, 3.116, 0.466], [3.713, 8.379, 10.722], [2.213, 10.046, 4.613], [9.042, 7.765, 0.418]], "Si": [[4.889, 0.153, 7.734], [10.596, 8.218, 0.615], [10.19, 0.138, 8.592], [2.586, 8.423, 4.781], [6.301, 2.102, 0.47], [5.048, 8.85, 9.913], [2.417, 5.383, 9.506]], "Ta": [[4.024, 3.682, 5.742], [10.529, 2.159, 3.254], [2.597, 3.738, 2.135], [5.652, 5.528, 2.995], [1.106, 10.668, 0.633], [7.731, 9.696, 6.806], [8.357, 4.286, 1.486]]}}, "run_times": ["melt and quench on the learned potential PET-MAD-S 1.6 (with VASP's single points, to correct its pressure), 6 runs (96 to 99 atoms): 5,484 to 6,469 s each on 4 vCPUs (AMD EPYC).", "r²SCAN+rVV10 relaxation in VASP, 6 runs (96 to 99 atoms): 451 to 2,777 s each on 16 vCPUs (AMD EPYC, Intel Xeon).", "r²SCAN response to a field in VASP, 4 runs (98 to 99 atoms): 1,423 to 3,649 s each on 16 vCPUs (AMD EPYC, Intel Xeon).", "r²SCAN+rVV10 force constants in VASP, 4 runs (98 to 99 atoms): 744 to 1,564 s each on 16 vCPUs (AMD EPYC, Intel Xeon).", "r²SCAN+rVV10 elastic constants in VASP, 6 runs (96 to 99 atoms): 755 to 6,567 s each on 16 vCPUs (AMD EPYC, Intel Xeon).", "HSE06 levels in VASP, 4 runs (98 to 99 atoms): 221 to 335 s each on 16 vCPUs (AMD EPYC).", "r²SCAN optical spectrum in VASP, 4 runs (98 to 99 atoms): 553 to 999 s each on 16 vCPUs (AMD EPYC, Intel Xeon)."]}